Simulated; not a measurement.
{"series": "Exchange of hydroxide, oxide or water for C₉H₇NO, to give Ti(IV) with 1 × 8-hydroxyquinolinate, at a net charge of q", "what_changes": "the net charge q, by protons", "about": "These values are gathered from the members' own records, and the series may have further members that aren't given here. A pair of members is compared in the methods that have both. The methods disagree on it if two put it in opposite orders, each by more than any stated margin, and it's otherwise too close to tell if one is within that margin. Signs are counted likewise. A percentage is null where the mean size is within the margin. Agreement between methods doesn't show that they're right.", "quantities": [{"quantity": "log₁₀ K of exchange, with 12 outer waters", "methods_and_checks": ["Single points in def2-TZVPD and SMD water, with any CCSD(T) in a local approximation (DLPNO) and near its basis limit, on B3LYP-D4's structures and vibrations of the lowest forms that a learned potential proposed, at 25 °C. Any CCSD(T) has ωB97M-V's outer waters. All methods share their arrangements, which scatter by about 6 kJ/mol a solute, so small differences between members may be chance. We found too few measured constants of this sort to check it. As a rough guide, this is the check of our binding constants. Against 553 binding constants that were measured, or follow from measured constants, ωB97M-V's values with 12 outer waters were 2.5 powers of ten off on average (50% of their mean size), with a mean error of +1.8."], "members": [{"member": "q = +2", "note": "[TiO(H₂O)₅]²⁺ + C₉H₇NO ⇌ [TiO(C₉H₇NO)(H₂O)₄]²⁺ + H₂O.", "ωB97M-V": 7.4, "PBE0-D3(BJ)": 7.5, "r²SCAN-D4": 8.3}, {"member": "q = 0", "note": "[Ti(OH)₄(H₂O)₂] + C₉H₇NO ⇌ [Ti(C₉H₆NO)(OH)₃(H₂O)] + 2 H₂O.", "ωB97M-V": 13.0, "PBE0-D3(BJ)": 13.5, "r²SCAN-D4": 12.4}, {"member": "q = −2", "note": "[TiO(OH)₄]²⁻ + C₉H₇NO ⇌ [TiO(C₉H₆NO)(OH)₃]²⁻ + H₂O.", "ωB97M-V": 8.3, "PBE0-D3(BJ)": 7.6, "r²SCAN-D4": 7.9}], "agreement": {"margin": 0.5, "all methods": {"on_each_member's_sign": {"agree": 3, "disagree": 0}, "on_each_pair's_order": {"agree": 2, "disagree": 0, "too_close_to_tell": 1}}, "PBE0-D3(BJ) against ωB97M-V": {"on_each_member's_sign": {"agree": 3, "disagree": 0}, "on_each_pair's_order": {"agree": 2, "disagree": 0, "too_close_to_tell": 1}, "mean_difference": -0.0333, "mean_absolute_difference_as_percent_of_the_mean_size": 4.5, "mean_absolute_difference_in_changes_between_members_as_percent_of_their_mean_size": 21.4}, "r²SCAN-D4 against ωB97M-V": {"on_each_member's_sign": {"agree": 3, "disagree": 0}, "on_each_pair's_order": {"agree": 2, "disagree": 0, "too_close_to_tell": 1}, "mean_difference": -0.0333, "mean_absolute_difference_as_percent_of_the_mean_size": 6.6, "mean_absolute_difference_in_changes_between_members_as_percent_of_their_mean_size": 26.8}}}, {"quantity": "log₁₀ K of exchange, with no outer waters", "methods_and_checks": ["Single points in def2-TZVPD and SMD water, with any CCSD(T) in a local approximation (DLPNO) and near its basis limit, on B3LYP-D4's structures and vibrations of the lowest forms that a learned potential proposed, at 25 °C. Each species' form was chosen by ωB97M-V, allowing for outer waters, and so needn't be its lowest without them, or in another method. We found too few measured constants of this sort to check it. As a rough guide, this is the check of our binding constants. Against 553 binding constants that were measured, or follow from measured constants, ωB97M-V's values with no outer waters were 9.3 powers of ten off on average (185% of their mean size), with a mean error of +9.3."], "members": [{"member": "q = +2", "note": "[TiO(H₂O)₅]²⁺ + C₉H₇NO ⇌ [TiO(C₉H₇NO)(H₂O)₄]²⁺ + H₂O.", "ωB97M-V": 3.1, "PBE0-D3(BJ)": 5.5, "r²SCAN-D4": 6.0, "LC-ωPBE-D3(BJ)": 4.1}, {"member": "q = 0", "note": "[Ti(OH)₄(H₂O)₂] + C₉H₇NO ⇌ [Ti(C₉H₆NO)(OH)₃(H₂O)] + 2 H₂O.", "ωB97M-V": 9.0, "PBE0-D3(BJ)": 9.9, "r²SCAN-D4": 9.2, "LC-ωPBE-D3(BJ)": 10.3}, {"member": "q = −2", "note": "[TiO(OH)₄]²⁻ + C₉H₇NO ⇌ [TiO(C₉H₆NO)(OH)₃]²⁻ + H₂O.", "ωB97M-V": 4.4, "PBE0-D3(BJ)": 4.5, "r²SCAN-D4": 5.5, "LC-ωPBE-D3(BJ)": 4.5}], "agreement": {"margin": 0.5, "all methods": {"on_each_member's_sign": {"agree": 3, "disagree": 0}, "on_each_pair's_order": {"agree": 2, "disagree": 1}}, "PBE0-D3(BJ) against ωB97M-V": {"on_each_member's_sign": {"agree": 3, "disagree": 0}, "on_each_pair's_order": {"agree": 2, "disagree": 1}, "mean_difference": 1.13, "mean_absolute_difference_as_percent_of_the_mean_size": 20.6, "mean_absolute_difference_in_changes_between_members_as_percent_of_their_mean_size": 39.0}, "r²SCAN-D4 against ωB97M-V": {"on_each_member's_sign": {"agree": 3, "disagree": 0}, "on_each_pair's_order": {"agree": 2, "disagree": 0, "too_close_to_tell": 1}, "mean_difference": 1.4, "mean_absolute_difference_as_percent_of_the_mean_size": 25.5, "mean_absolute_difference_in_changes_between_members_as_percent_of_their_mean_size": 45.8}, "LC-ωPBE-D3(BJ) against ωB97M-V": {"on_each_member's_sign": {"agree": 3, "disagree": 0}, "on_each_pair's_order": {"agree": 2, "disagree": 0, "too_close_to_tell": 1}, "mean_difference": 0.8, "mean_absolute_difference_as_percent_of_the_mean_size": 14.5, "mean_absolute_difference_in_changes_between_members_as_percent_of_their_mean_size": 20.3}}}, {"quantity": "the product's shortest bond from the centre to that ligand, in Å", "methods_and_checks": ["B3LYP-D4 in C-PCM water, with no outer waters. Each species' form was chosen by ωB97M-V, allowing for outer waters, and so needn't be its lowest without them, or in another method."], "members": [{"member": "q = +2", "note": "In [TiO(C₉H₇NO)(H₂O)₄]²⁺.", "B3LYP-D4": 1.853}, {"member": "q = 0", "note": "In [Ti(C₉H₆NO)(OH)₃(H₂O)].", "B3LYP-D4": 1.97}, {"member": "q = −2", "note": "In [TiO(C₉H₆NO)(OH)₃]²⁻.", "B3LYP-D4": 2.276}]}]}